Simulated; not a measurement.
{"material": "Sn(100) on ZrO₂-ended BaZrO₃(001) (cubic perovskite structure)", "family": "metal films on oxides and halides", "design": {"metal": "Sn(100)", "substrate": "BaZrO3(001):ZrO2"}, "interface": "Sn(100) on ZrO₂-ended BaZrO₃(001) (cubic perovskite structure)", "metal_structure": "β-tin", "model": "A clean film on a clean face, at 0 K. It is strained to a common cell with at least six of its atoms to a layer, and never to a smaller one or a multiple of that, even where the two lattices match, so it usually meets the face at many different sites. The work of adhesion is the work to part them, or twice the metal's surface energy if that is less. The contact angle follows from it by the Young–Dupré equation.", "method": "r²SCAN+rVV10 with PAW at 450 eV, in the DFT code. The learned potential PET-MAD searched for the face's reconstruction and the film's placing, and DFT relaxed the lowest that it found, with the ceramic's lower half held and the film's outer layers rigid. There is no dipole correction. Each material's crystal and surface energy, and an insulator's band edges, were calculated once beforehand, and aren't among this design's timed runs.", "check_against_measurements": {"summary": "The work of adhesion was compared with published wetting, mostly read at second hand (Harding 1970, Ogino 1973, Li 1992, Gladkikh 2015, and others). Nearly all is of liquid drops, whose works were divided by 0.78, the median ratio of the liquids' measured tensions to the calculated surface energies. On 46 pairs, changes were 0.73 J/m² off, against 0.84 for predicting none, but changes of substrate alone were no better than predicting none, and Fe, Co and Ni on silica came out about 1 J/m² too low. So the least change is supported only for a change of metal. A single contact angle, fitted to all pairs, does better, at 0.60. Pairs that reacted in the laboratory were left out, though some are allowed here, such as Ti on MgO. The angle was not scored, and the height and the barrier are unchecked. Three pairs that were found later, on Y₂O₃ and BaTiO₃, were missed by 0.4 to 0.6 J/m², and leave those figures nearly as they are. Only 16 of the listed crystals were compared, so the rest are unchecked, as are films of Sb, Bi and compounds.", "properties": {"work of adhesion": {"bar": "missed, with an error in a change of 0.73 J/m² where at most 0.45 was allowed, and 73% of signs right where 80% were needed", "least_change_taken_as_resolved": "0.8 J/m²"}}, "failed": {"a work of adhesion's change between two substrates": "an error in a change of 0.68 J/m², against a bar of 0.45 and 0.60 for predicting no change"}}, "known_limit": "The work to part is the strained film's, while the metal's surface energy is the unstrained one. The contact angle, the cap on the work of adhesion and any interface energy therefore mix the two, and may be biased where the strain changes the film's area by over 5%, as it does in this cell. The size of that bias wasn't calculated.", "work_of_adhesion_J_per_m2": 0.64, "work_to_part_J_per_m2": 0.64, "work_to_part_before_sides_relax_J_per_m2": 0.99, "work_to_part_by_PET_MAD_J_per_m2": 0.33, "given_back_as_sides_relax_J_per_m2": {"film": 0.11, "ceramic": 0.25}, "contact_angle_degrees": 86, "metal_surface_energy_J_per_m2": 0.59, "ceramic_surface_energy_mean_of_both_faces_J_per_m2": 1.36, "first_layer_above_highest_ceramic_atom_angstrom": 2.56, "first_layer_to_nearest_ceramic_atom": {"Sn–Ba": {"least_angstrom": 4.88, "mean_angstrom": 5.3, "film_atoms": 12, "film_atoms_near_the_least": 3, "near_means_within_angstrom": 0.35}, "Sn–O": {"least_angstrom": 2.16, "mean_angstrom": 3.28, "film_atoms": 12, "film_atoms_near_the_least": 2, "near_means_within_angstrom": 0.35}, "Sn–Zr": {"least_angstrom": 3.25, "mean_angstrom": 3.54, "film_atoms": 12, "film_atoms_near_the_least": 9, "near_means_within_angstrom": 0.35}}, "in_the_top_angstrom_of_a_cell_of_the_bare_face": "2 O and 1 Zr", "area_angstrom2": 105.5, "film_principal_strains": [0.0061, -0.0559], "angle_as_laid_between_film_shortest_in_plane_bond_and_face_shortest_repeat_degrees": 14.0, "k_mesh": [3, 2, 1], "electron_barrier_with_HSE06_edges_eV": 1.59, "ceramic_HSE06_gap_on_its_mesh_eV": 4.71, "barrier_range_over_the_middle_atoms_eV": 0.71, "barrier_definition": "The bulk's HSE06 conduction edge, lined up on the electrostatic potential at the slab's middle atoms, less the slab's r²SCAN+rVV10 Fermi level. The range is the span of those atoms' line-ups. That span is between single sites of a thin, relaxed slab, and isn't the mean's error. In 173 test designs the innermost atoms alone moved the mean by at most about 0.25 eV.", "bulk_HSE06_and_r2SCAN_edges_seconds_on_16_CPUs": 10, "structure_relaxed_by_PET_MAD": {"cell_angstrom": [[4.193, 8.387, 0.0], [-8.387, 8.387, 0.0], [0.0, 0.0, 29.273]], "elements": ["Ba", "Ba", "Ba", "Ba", "Ba", "Ba", "O", "O", "O", "O", "O", "O", "Zr", "Zr", "Zr", "Zr", "Zr", "Zr", "O", "O", "O", "O", "O", "O", "O", "O", "O", "O", "O", "O", "Ba", "Ba", "Ba", "Ba", "Ba", "Ba", "O", "O", "O", "O", "O", "O", "Zr", "Zr", "Zr", "Zr", "Zr", "Zr", "O", "O", "O", "O", "O", "O", "O", "O", "O", "O", "O", "O", "Sn", "Sn", "Sn", "Sn", "Sn", "Sn", "Sn", "Sn", "Sn", "Sn", "Sn", "Sn", "Sn", "Sn", "Sn", "Sn", "Sn", "Sn", "Sn", "Sn", "Sn", "Sn", "Sn", "Sn", "Sn", "Sn", "Sn", "Sn", "Sn", "Sn", "Sn", "Sn", "Sn", "Sn", "Sn", "Sn", "Sn", "Sn", "Sn", "Sn", "Sn", "Sn", "Sn", "Sn", "Sn", "Sn", "Sn", "Sn"], "positions_angstrom": [[-0.001, 12.576, 5.616], [-4.195, 8.383, 5.616], [-4.195, 12.576, 5.616], [-4.195, 16.77, 5.616], [-0.001, 4.19, 5.616], [-0.001, 8.383, 5.616], [-2.095, 6.294, 5.5], [-2.095, 10.487, 5.5], [-6.288, 6.294, 5.5], [-6.288, 10.487, 5.5], [2.098, 6.294, 5.5], [-2.095, 2.1, 5.5], [-2.097, 6.29, 7.541], [-2.097, 10.483, 7.541], [-6.29, 6.29, 7.541], [-6.29, 10.483, 7.541], [2.097, 6.29, 7.541], [-2.097, 2.097, 7.541], [-4.193, 6.29, 7.541], [-4.193, 10.483, 7.541], [-4.193, 14.676, 7.541], [-0.0, 2.097, 7.541], [-0.0, 6.29, 7.541], [0.0, 10.483, 7.541], [-2.097, 4.193, 7.541], [-2.097, 8.387, 7.541], [-2.097, 12.58, 7.541], [-6.29, 8.387, 7.541], [2.097, 4.193, 7.541], [2.097, 8.387, 7.541], [-4.216, 4.165, 9.74], [-4.215, 8.42, 9.747], [-4.198, 12.575, 9.748], [0.012, 0.028, 9.744], [0.017, 4.165, 9.767], [0.016, 8.411, 9.758], [-1.962, 6.43, 9.774], [-2.088, 10.356, 9.739], [-6.288, 6.305, 9.688], [-6.284, 10.461, 9.692], [1.967, 6.305, 9.734], [-2.11, 2.062, 9.695], [-2.188, 6.191, 11.744], [-2.101, 10.582, 11.749], [-6.292, 6.338, 11.702], [-6.291, 10.496, 11.721], [2.18, 6.278, 11.731], [-2.101, 2.06, 11.715], [-4.193, 6.302, 11.577], [-4.184, 10.469, 11.634], [-4.187, 14.688, 11.586], [-0.004, 2.094, 11.598], [-0.003, 6.136, 12.152], [-0.004, 10.484, 11.646], [-2.128, 4.186, 11.567], [-2.053, 8.366, 12.172], [-2.095, 12.584, 11.582], [-6.282, 8.385, 11.66], [2.124, 4.191, 11.579], [2.055, 8.364, 11.685], [-5.619, 19.626, 14.853], [-4.195, 22.52, 14.275], [-9.193, 25.194, 14.915], [-2.897, 25.245, 14.906], [-7.79, 28.012, 14.821], [-6.334, 30.813, 14.866], [-2.571, 19.36, 14.898], [-1.135, 22.185, 14.825], [-6.156, 25.116, 14.326], [0.178, 25.004, 14.933], [-4.634, 27.839, 14.846], [-7.41, 22.213, 14.799], [-3.901, 16.847, 17.885], [-2.467, 19.622, 17.812], [-7.322, 22.512, 17.721], [-1.119, 22.441, 17.768], [-5.98, 25.276, 17.926], [-4.567, 28.086, 17.84], [-5.764, 19.289, 17.79], [-4.345, 22.075, 17.944], [-9.243, 24.927, 17.866], [-3.006, 24.87, 17.83], [-7.818, 27.721, 17.8], [-6.442, 30.534, 17.796], [-5.514, 19.842, 20.84], [-4.116, 22.638, 20.84], [-9.008, 25.433, 20.84], [-2.718, 25.433, 20.84], [-7.611, 28.229, 20.84], [-6.213, 31.024, 20.84], [-2.718, 19.143, 20.84], [-1.321, 21.939, 20.84], [-6.213, 24.734, 20.84], [0.077, 24.734, 20.84], [-4.815, 27.53, 20.84], [-7.611, 21.939, 20.84], [-3.767, 17.047, 23.773], [-2.369, 19.842, 23.773], [-7.261, 22.638, 23.773], [-0.971, 22.638, 23.773], [-5.863, 25.433, 23.773], [-4.466, 28.229, 23.773], [-5.863, 19.143, 23.773], [-4.466, 21.939, 23.773], [-9.358, 24.734, 23.773], [-3.068, 24.734, 23.773], [-7.96, 27.53, 23.773], [-6.562, 30.325, 23.773]]}, "structure_relaxed_by_DFT": {"cell_angstrom": [[4.193, 8.387, 0.0], [-8.387, 8.387, 0.0], [0.0, 0.0, 29.273]], "elements": ["Ba", "Ba", "Ba", "Ba", "Ba", "Ba", "O", "O", "O", "O", "O", "O", "Zr", "Zr", "Zr", "Zr", "Zr", "Zr", "O", "O", "O", "O", "O", "O", "O", "O", "O", "O", "O", "O", "Ba", "Ba", "Ba", "Ba", "Ba", "Ba", "O", "O", "O", "O", "O", "O", "Zr", "Zr", "Zr", "Zr", "Zr", "Zr", "O", "O", "O", "O", "O", "O", "O", "O", "O", "O", "O", "O", "Sn", "Sn", "Sn", "Sn", "Sn", "Sn", "Sn", "Sn", "Sn", "Sn", "Sn", "Sn", "Sn", "Sn", "Sn", "Sn", "Sn", "Sn", "Sn", "Sn", "Sn", "Sn", "Sn", "Sn", "Sn", "Sn", "Sn", "Sn", "Sn", "Sn", "Sn", "Sn", "Sn", "Sn", "Sn", "Sn", "Sn", "Sn", "Sn", "Sn", "Sn", "Sn", "Sn", "Sn", "Sn", "Sn", "Sn", "Sn"], "positions_angstrom": [[-0.001, 12.576, 5.616], [-4.195, 8.383, 5.616], [-4.195, 12.576, 5.616], [-4.195, 16.77, 5.616], [-0.001, 4.19, 5.616], [-0.001, 8.383, 5.616], [-2.095, 6.294, 5.5], [-2.095, 10.487, 5.5], [-6.288, 6.294, 5.5], [-6.288, 10.487, 5.5], [2.098, 6.294, 5.5], [-2.095, 2.1, 5.5], [-2.097, 6.29, 7.541], [-2.097, 10.483, 7.541], [-6.29, 6.29, 7.541], [-6.29, 10.483, 7.541], [2.097, 6.29, 7.541], [-2.097, 2.097, 7.541], [-4.193, 6.29, 7.541], [-4.193, 10.483, 7.541], [-4.193, 14.676, 7.541], [0.0, 2.097, 7.541], [0.0, 6.29, 7.541], [0.0, 10.483, 7.541], [-2.097, 4.193, 7.541], [-2.097, 8.387, 7.541], [-2.097, 12.58, 7.541], [-6.29, 8.387, 7.541], [2.097, 4.193, 7.541], [2.097, 8.387, 7.541], [-4.213, 4.151, 9.746], [-4.219, 8.411, 9.738], [-4.201, 12.559, 9.746], [0.008, 0.018, 9.742], [0.018, 4.154, 9.757], [0.028, 8.416, 9.736], [-1.946, 6.44, 9.774], [-2.087, 10.345, 9.734], [-6.29, 6.286, 9.683], [-6.292, 10.456, 9.68], [1.948, 6.292, 9.729], [-2.106, 2.068, 9.685], [-2.173, 6.194, 11.731], [-2.099, 10.557, 11.733], [-6.293, 6.318, 11.682], [-6.291, 10.48, 11.697], [2.169, 6.263, 11.717], [-2.094, 2.051, 11.7], [-4.187, 6.295, 11.589], [-4.186, 10.441, 11.617], [-4.195, 14.671, 11.6], [-0.006, 2.076, 11.607], [0.0, 6.127, 12.213], [-0.004, 10.471, 11.64], [-2.123, 4.186, 11.577], [-2.047, 8.362, 12.223], [-2.094, 12.566, 11.608], [-6.288, 8.371, 11.659], [2.119, 4.177, 11.588], [2.054, 8.356, 11.668], [-5.619, 19.691, 14.807], [-4.194, 22.566, 14.355], [-9.199, 25.192, 14.913], [-2.864, 25.296, 14.888], [-7.808, 28.017, 14.813], [-6.347, 30.788, 14.872], [-2.57, 19.432, 14.861], [-1.093, 22.242, 14.81], [-6.148, 25.111, 14.377], [0.198, 25.052, 14.967], [-4.632, 27.859, 14.872], [-7.434, 22.215, 14.81], [-3.904, 16.816, 17.872], [-2.472, 19.605, 17.775], [-7.309, 22.533, 17.712], [-1.133, 22.401, 17.74], [-5.979, 25.292, 17.871], [-4.576, 28.098, 17.809], [-5.74, 19.335, 17.721], [-4.338, 22.119, 17.889], [-9.211, 25.012, 17.843], [-3.012, 24.896, 17.806], [-7.801, 27.805, 17.763], [-6.429, 30.611, 17.778], [-5.513, 19.843, 20.783], [-4.115, 22.638, 20.783], [-9.008, 25.434, 20.783], [-2.718, 25.434, 20.783], [-7.61, 28.229, 20.783], [-6.212, 31.025, 20.783], [-2.718, 19.144, 20.783], [-1.32, 21.939, 20.783], [-6.212, 24.735, 20.783], [0.078, 24.735, 20.783], [-4.814, 27.53, 20.783], [-7.61, 21.939, 20.783], [-3.766, 17.047, 23.716], [-2.368, 19.843, 23.716], [-7.26, 22.638, 23.716], [-0.97, 22.638, 23.716], [-5.862, 25.434, 23.716], [-4.465, 28.229, 23.716], [-5.862, 19.144, 23.716], [-4.465, 21.939, 23.716], [-9.357, 24.735, 23.716], [-3.067, 24.735, 23.716], [-7.959, 27.53, 23.716], [-6.561, 30.326, 23.716]]}, "notes_on_the_results": {"warnings": ["The ceramic's top, from which the height is taken, is at its highest O, and 0.51 Å above the bare face's. Of the atoms in its outer 1 Å, 2 of 12 O have risen by 0.50 to 0.51 Å and 5 of 12 O have sunk by 0.10 to 0.13 Å. The rest have kept their heights within 0.1 Å."]}, "run_times": ["search of a film's placings with PET-MAD (108 atoms): 68 s on 16 vCPUs (Intel Xeon).", "r²SCAN+rVV10 relaxation of a slab, 5 runs (48 to 108 atoms): 36 to 292 s each on 16 vCPUs (AMD EPYC).", "r²SCAN+rVV10 levels of a slab (108 atoms): 66 s on 16 vCPUs (AMD EPYC)."]}